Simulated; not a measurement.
{"formula": "Sr3Pd2Ga9", "space_group": "Immm", "property": "optical response and colour of a metal", "method": {"name": "r²SCAN", "program": "dft", "known_error": "In our tests on 21 metals, its reflectance near 633 nm missed the measured one by 4 percentage points in the median, but by 19 to 28 in copper, TiN and AuAl₂, and in an earlier test by 38 in VN."}, "notes": ["The spectrum is that of independent particles, without local fields or spin–orbit coupling. The free electrons' damping isn't calculated, but taken as 0.1 eV. The transitions between bands are smeared by 0.1 eV, and their lifetimes, which would smooth peaks and dips, are left out.", "A reflectance is a flat surface's at normal incidence, and the colour is that of its mirror reflection in daylight. They and ε are means over polarisations. The film is free-standing and has that mean ε, and the sunlight is AM1.5G. The sphere is far smaller than the wavelength, and a value for a range is a mean over photon energy.", "The lowest plasmon is taken as the first energy at which ε₁ rises through zero with an ε₂ under 2, or under 5 if that zero is sharp. The strongest peak of energy loss can lie far higher. Over 8 eV ε₁ often grazes zero, so the plasmon can be many eV wide, and another zero could have counted. Its energy hasn't been tested against measurement."], "structure": {"cell": {"a": 4.391, "b": 9.994, "c": 12.828}, "sites": [["Sr", "2a", 0, 0, 0], ["Sr", "4i", 0, 0, 0.3099], ["Pd", "4h", 0, 0.2166, 0.5], ["Ga", "2d", 0.5, 0, 0.5], ["Ga", "8l", 0, 0.2799, 0.1284], ["Ga", "8l", 0, 0.3605, 0.3332]], "relaxed_in": "r²SCAN", "starting_structure": "a calculated one from the Alexandria database"}, "values": {"unscreened_plasma_energy_of_free_electrons_eV": 3.38, "least_unscreened_plasma_energy_over_polarisations_eV": 2.9, "polarisation_of_plasmon_and_onset": "along a", "lowest_plasmon_eV": 13.03, "interband_onset_eV": null, "reflectance_percent": {"450 nm": 56, "550 nm": 58, "633 nm": 61, "650 nm": 62}, "permittivity_at_633_nm": {"ε1": -4.8, "ε2": 22}, "interband_ε2": {"0.5 eV": 61, "0.75 eV": 51, "1 eV": 44, "1.25 eV": 36, "1.5 eV": 33, "2 eV": 21, "3 eV": 14, "5 eV": 5.6}, "plasmonic_quality_−ε1/ε2_at_633_nm": 0.22, "colour_CIELAB": {"L*": 81, "a*": 2, "b*": 2, "C*": 3}, "sunlight_absorbed_by_an_opaque_piece_percent": 38, "daylight_through_a_10_nm_film_percent": 22, "width_of_hyperbolic_range_eV": 0.0, "absorption_of_a_small_sphere_in_water_um2_per_um3": {"400 to 700 nm": 15, "700 to 1350 nm": 4.2}, "mean_interband_ε2_from_800_to_2500_nm": 44}, "ground_state": {"method": "r²SCAN", "program": "dft", "energy_above_hull_meV_per_atom": 64, "magnetic_order": "none"}, "notes_on_the_results": {"notes": ["The free electrons' plasma energy is 3.38 eV (3.9 along a, 3.3 along b and 2.9 along c). The plasmon is given for light polarised along a, where the crystal conducts best. That polarisation's ε₁ first rises through zero at 0.72 eV, but with an ε₂ of 40 that is too damped to count as a plasmon. The lowest zero that is sharp, or has little loss, is the plasmon at 13.03 eV.", "For light polarised along a, the ε₂ of the transitions between bands is already over 1 at 0.3 eV, the lowest energy that is looked at, so no onset is given. A clear window, in which it stays under 1 just above the plasmon, is looked for only where the plasmon lies under 5 eV.", "At 633 nm, by axis, ε is 4.6 + 21i along a, −14 + 16i along b and −5.3 + 28i along c. Depending on the polarisation, it reflects 52% along a, 70% along b and 62% along c, a contrast of 19 points by the unrounded values.", "The absorption of a small sphere of it in water has no strong, clear peak between 0.5 and 5 eV, but rises to 97 μm² per μm³ by 5 eV. The sphere's plasmon needs ε₁ near −3.5 and a small ε₂.", "From 0.73 eV to 2.26 eV, ε₁ is negative for one polarisation and positive for another, and that is the widest of several such stretches. But to count as hyperbolic it has to be larger in size than ε₂ in both, and no such range is 0.05 eV wide. Within that stretch it comes nearest at 1.96 eV, where ε is 4.6 + 21i along a, −14 + 16i along b and −5.3 + 28i along c."]}, "run_times": {"this_property": ["r²SCAN single point with independent-particle optics (14 atoms, 288 k-points, 144-point k-mesh for the optics, 199 bands, k·p interpolation between the k-points): 47 s on 16 vCPUs (AMD EPYC)."]}}